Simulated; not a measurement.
{"formula": "YAg2F6", "space_group": "C2/m", "property": "band gap and magnetic moments under pressure", "method": {"name": "r²SCAN, from cells of slightly less and more volume with the shape and atoms relaxed, at 0 K", "program": "dft", "known_error": "In our tests of r²SCAN on nine mostly stiff crystals without moments, the gap's dE/d ln V was on average 1.0 eV from the measured one and its dE/dP 7 meV per GPa, though a soft crystal's error per GPa can be many times that, and those tests say nothing of a magnet's slopes."}, "notes": ["The remaining notes are on the crystal's structure and ground state.", "r²SCAN can choose the wrong magnetic order, or give one to a crystal that really has none."], "caution": "Some of these results are doubtful; see the notes after them.", "structure": {"cell": {"a": 12.171, "b": 3.944, "c": 7.149, "beta": 124.89}, "sites": [["Ag", "4i", 0.1753, 0, 0.6305], ["Y", "2a", 0, 0, 0], ["F", "4i", 0.0237, 0, 0.7069], ["F", "4i", 0.2035, 0, 0.3305], ["F", "4i", 0.3864, 0, 0.9633]], "relaxed_in": "r²SCAN", "starting_structure": "a calculated one from the Alexandria database"}, "values": {"gap_slope_with_pressure_meV_per_GPa": 15.1, "gap_slope_with_log_volume_eV": -0.95, "least_direct_gap_slope_with_log_volume_eV": -1.07, "log_moment_slope_with_log_volume": 0.04, "hydrostatic_bulk_modulus_GPa": 62.9}, "ground_state": {"method": "r²SCAN", "program": "dft", "energy_above_hull_meV_per_atom": 95, "band_gap_eV": 0.39, "magnetic_order": "ferromagnetic", "kind_of_order_is_decided_in_this_method": false}, "notes_on_the_results": {"notes": ["With 1% less and more volume (steps of 0.01 in ln V), and the shape and atoms relaxed, in the same magnetic order, the pressure changes by +0.64 and −0.62 GPa, which is a bulk modulus of 62.9 GPa. Each 1% of volume changes a by 0.19%, b by 0.58% and c by 0.32%, and the angles too.", "The r²SCAN gap changes by +10 meV when squeezed and by −10 meV when stretched, so dE/d ln V is −0.95 eV and dE/dP is 15.1 meV per GPa.", "The least direct gap changes by +11 meV when squeezed and by −11 meV when stretched, so its dE/d ln V is −1.07 eV and its dE/dP is 17.0 meV per GPa.", "The integral of the spin density's size, which is 0.12 μB per atom, changes by −0.04% when squeezed and by +0.04% when stretched, so d ln m/d ln V is 0.04. The net moment doesn't change.", "In this method a strain lowers the structure's energy, so it is mechanically unstable, and these results are for it with its symmetry kept.", "A slope of under 1 eV in the volume is within the method's error, so even its sign is unsure.", "The remaining notes are on the crystal's structure and ground state.", "The magnetic order is undecided, since the lowest states are too close to rank with confidence.", "The gap depends on the order: in r²SCAN and on the same k-points, another state, with opposed spins and no net moment, has a gap that is 0.09 eV wider.", "Without a U, the gap in r²SCAN of a compound with moments on an open d shell can be several times too narrow."]}, "run_times": {"this_property": ["r²SCAN relaxation in a fixed cell, 7 runs (9 atoms, 288 k-points, spin-polarised): from 9 s (1 step) to 23 s (4 steps) on 16 vCPUs (AMD EPYC), summing to 1.7 min.", "r²SCAN single point with band energies, 3 runs (9 atoms, 288 k-points, bands at 79 k-points, spin-polarised): 13 s each on 16 vCPUs (AMD EPYC), summing to 39 s.", "Together these used 38 vCPU-minutes."]}}